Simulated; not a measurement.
{"defect": "N in place of O", "place": "0.7 Å into the amorphous Al₂O₃ from interface 1, amorphous InGa₃Zn₂O₈ under amorphous Al₂O₃", "stack": "amorphous Al₂O₃ on amorphous InGa₃Zn₂O₈", "series": ["N on the O site in a stack of amorphous Al₂O₃ on amorphous InGa₃Zn₂O₈, by its depth at interface 1, amorphous InGa₃Zn₂O₈ under amorphous Al₂O₃"], "model": "The clean cell has 270 atoms and is 11.0 × 11.0 Å in the plane. It repeats 14 Å of amorphous InGa₃Zn₂O₈ and 11 Å of amorphous Al₂O₃, with no vacuum. The periodic stack has 14 Å of amorphous InGa₃Zn₂O₈ and 11 Å of amorphous Al₂O₃, with two abrupt interfaces and no hydrogen. Both glasses were melted and quenched together, with walls to keep their cations from mixing, on the learned potential NEP89, and then annealed on the learned potential PET-MAD, while a restraint kept the layers from polarising along the normal. This one was chosen from 8 that r²SCAN relaxed, by their energies, gaps, built-in fields and odd coordinations. It was quenched as InGaZnO₄, and Ga then replaced half of the In, evenly in depth and on the sites with fewer neighbours. r²SCAN aged it by keeping whichever of 1022 local disturbances lowered it, and relaxed its atoms and its period at a fixed area. The glass rearranged on that replacement, with atoms moving by up to 2.2 Å, so a site may have other neighbours than in the InGaZnO₄ stack. It is one model of many possible local structures.", "method": "Plane-wave PAW DFT in our DFT code, with waves that fade out about a cutoff of 510 eV and end at 561, the one k-point (¼, ¼, ¼) and 0.01 eV of Gaussian smearing. The meta-GGA r²SCAN and the screened hybrid HSE06 each relaxed all the atoms, at a fixed lattice. The learned potential PET-MAD, which knows no charge, relaxed 48 starts near this site and proposed 20 forms. Rough neutral single points, and then the relaxed states' orbitals, suggested which charges could be stable with the Fermi level between about 0.0 and 4.5 eV on HSE06's scale below. No charge past ±4 was tried, nor past ±2 in a cell that differs from the clean one only by an O atom or an added H. This case is an exception, as its search went on to +5. r²SCAN relaxed the likeliest forms, and some that were built by rule, with the charge +2, +1, 0 or −1. In each charge that it held, it also relaxed any new form among the lowest two that another learned potential found from those forms and 32 or more distortions. That search had two rounds, whose starts and forms are counted together, repeats included. The second had more and other distortions, and handed up to twice as many forms to r²SCAN. In the end, in the model of the images, one Gaussian and its dipole were replaced, unless that gave a lower energy, by three Gaussian charges of either sign, at the defect's centre and 4 Å above and below it, which add up to its own and are fitted to the far atoms' potential. The forms were then ranked again. HSE06 relaxed the lowest of them and further starts, with the charge +5, +4, +3, +2, +1, 0 or −1. Each charge's lowest state was then solved again, in every functional, with a free spin and a search for lower electronic states. A charge counts only if it stays at the defect. Its periodic images are removed by this study's own solution of Komsa and Pasquarello's model, with a Gaussian charge and a fitted dipole between layers of calculated permittivity, lined up at the far atoms. As a check, HSE06 relaxed each state again in a cell of twice the area, without that search. A layer's band edges are calculated apart, in the same functional on a k-mesh, and lined up by the potential at its inner atoms. They are the bulk material's, and lack a thin layer's confinement, though a monolayer's are those of the lone sheet. A crystal's have r²SCAN's shift from spin–orbit coupling, which nothing else has, and a glass's lie in the tails of its bands. No energy has vibrations or temperature.", "known_errors": "Against 10 measured levels of dangling bonds at Si and SiC under SiO₂, HSE06 was 0.58 eV off on average (28% of the gap). That failed our check, as it did no better between like cases than predicting no change. On Si its +1/0 levels were on average 0.31 eV too low (28%), and its 0/−1 levels 0.13 eV too high (12%). On SiC those of a C adatom over a second-layer C, which may not be the measured centre, were 2.01 eV too high (62%). Against 46 measured levels of main-group defects in bulk crystals, placed in the middle of such stacks' channels, HSE06 gave a value for 43, and was 0.13 eV off on average (7% of the gap). That missed our marks, but beat predicting no change between like cases. Against 24 measured levels of transition metals placed likewise, HSE06 was 0.18 eV off on average (13% of the gap). That passed our check. Against 9 measured levels in insulators, which are less surely assigned, HSE06 gave a value for 7, and was 0.54 eV off on average (8% of the insulator's calculated gap), mostly too low. That missed our marks, but beat predicting no change between like cases. Against 36 measured valence offsets at insulators, HSE06 was 0.73 eV off on average (36% of their size), mostly too low. That missed our marks, but beat predicting no change between like cases. HSE06's isotropic hyperfine couplings were a median of 22% from 9 measured ones. That missed our marks, but beat predicting no change between like cases. A 4×4 k-mesh moved r²SCAN's formation energies of seven defects by up to 0.03 eV (about 1%) in a stack on Si that is 12 Å wide, and a Si vacancy's by 0.18 eV (about 5%) in one of 11 Å. The search for forms had one round unless the method says two, and it can miss a lower one, above all in a glass. After one round, a harder search put some charge over 0.1 eV lower in r²SCAN in 18 of 70 random defects, by 0.55 eV on average (19% of those formation energies) and up to 1.3. After two, a third round did so in 8 of 50 others, by 0.47 eV on average (23% of those formation energies) and up to 1.0. A state with fewer than two unpaired electrons had our DFT code's light search for lower electronic states, and its standard one lowered none of 180 such states. In 139 defects, VASP's r²SCAN levels on the same structures differed by 0.02 eV on average (0.8% of the first layer's HSE06 gap).", "notes": ["In HSE06 the search found a lower electronic state for charge +3, whose energy is given without a relaxation of its own.", "In HSE06 these atoms have left their sites in the clean stack, by up to 3.3 Å: in charge +5, N271, Al179, O199 and O205; in charge +4, N271, Ga25 and Al179; in charge +3, +2 and +1, N271 and Al179. The energies and levels of such a charge include that rearrangement.", "In HSE06's charge +5, +4 and +3 the stack has rebonded well beyond the defect, and an atom over 5 Å away has moved by over 1 Å. Its energy and levels include that rearrangement.", "In a cell of twice the area, charge +1 relaxed to other bonds, which is part of its change there.", "In HSE06's charge +5 and +4 the atoms that have moved or rebonded reach nearly or right across the cell, so that form may need its own periodic images. ", "The defect may have further levels in its own layer's wider gap, since a charge whose orbital lies in the bands of amorphous InGa₃Zn₂O₈ can't be kept on it here.", "A level within about 1 eV of an edge of amorphous Al₂O₃ may be that of a carrier which the glass traps by itself, beside the defect.", "In charge +3 it lies 1.7 Å into the amorphous Al₂O₃ from interface 1, amorphous InGa₃Zn₂O₈ under amorphous Al₂O₃.", "In HSE06 the valence band of amorphous Al₂O₃ reaches into the gap of amorphous InGa₃Zn₂O₈, to 0.27 eV, so a level or a Fermi level under that lies in that band."], "conventions": "Edges, levels and orbitals count from each functional's own valence edge of amorphous InGa₃Zn₂O₈, where that layer comes nearest to the defect. A formation energy has the Fermi level there, and exchanges atoms with N₂ molecules and O₂ molecules. Atoms keep their numbers in the clean stack. The near atoms' places count from the defect's centre, with z across the layers. Each is at its periodic image nearest that, so a bond may cross the cell's edge. An IAO charge is an atom's charge in our DFT code's intrinsic atomic orbitals. A distortion includes any shift of whole layers against each other, which so small a cell can exaggerate.", "the_site_in_the_clean_stack_in_HSE06": {"atoms": [{"atom": "O134", "bonds_angstrom": ["Al 1.779", "Al 1.867", "Al 1.871"], "bond_angles_degrees": [104.8, 123.8, 130.5], "iao_charge": -0.89}]}, "band_edges_eV": {"HSE06": {"amorphous InGa₃Zn₂O₈": {"valence": 0.0, "conduction": 2.86}, "amorphous Al₂O₃": {"valence": 0.27, "conduction": 5.71}}, "HISS": {"amorphous InGa₃Zn₂O₈": {"valence": 0.0, "conduction": 3.81}, "amorphous Al₂O₃": {"valence": 0.21, "conduction": 6.72}}, "TASK": {"amorphous InGa₃Zn₂O₈": {"valence": 0.0, "conduction": 2.71}, "amorphous Al₂O₃": {"valence": 0.16, "conduction": 6.28}}, "r²SCAN": {"amorphous InGa₃Zn₂O₈": {"valence": 0.0, "conduction": 1.71}, "amorphous Al₂O₃": {"valence": 0.21, "conduction": 4.58}}}, "lowest held charges as the Fermi level rises through the gap of amorphous InGa₃Zn₂O₈": {"HSE06": ["+5", "+1", "0", "−1"], "HISS": ["+5", "+1", "0", "−1"], "TASK": ["+5", "+1", "0", "−1"]}, "charge_transition_levels": [{"charges": "+5/+4", "eV": {"HSE06": 1.45, "HISS": 1.97, "TASK": 0.8}, "against amorphous InGa₃Zn₂O₈": {"in the gap": ["HSE06", "HISS", "TASK"]}, "in_HSE06": {"both_charges_can_be_the_lowest": false, "mass_weighted_distortion_angstrom_root_u": 27.8, "note": "The two charges differ in their bonds, so the distortion and any relaxation energy include that rebonding, which may have a barrier.", "from the edges of amorphous InGa₃Zn₂O₈, eV": {"over_valence": 1.45, "under_conduction": 1.41}, "from the edges of amorphous Al₂O₃, eV": {"over_valence": 1.18, "under_conduction": 4.26}, "at the fixed atoms of charge +5": {"vertical_level_eV": 2.3, "relaxation_energy_eV": 0.85}}}, {"charges": "+5/+1", "eV": {"HSE06": 1.39, "HISS": 1.94, "TASK": 0.28}, "against amorphous InGa₃Zn₂O₈": {"in the gap": ["HSE06", "HISS", "TASK"]}, "in_HSE06": {"both_charges_can_be_the_lowest": true, "mass_weighted_distortion_angstrom_root_u": 20.6, "note": "The two charges differ in their bonds, so the distortion and any relaxation energy include that rebonding, which may have a barrier.", "from the edges of amorphous InGa₃Zn₂O₈, eV": {"over_valence": 1.39, "under_conduction": 1.47}, "from the edges of amorphous Al₂O₃, eV": {"over_valence": 1.11, "under_conduction": 4.32}}}, {"charges": "+4/+3", "eV": {"HSE06": 2.31, "HISS": 2.92, "TASK": 0.99}, "against amorphous InGa₃Zn₂O₈": {"in the gap": ["HSE06", "HISS", "TASK"]}, "in_HSE06": {"both_charges_can_be_the_lowest": false, "mass_weighted_distortion_angstrom_root_u": 25.1, "note": "The two charges differ in their bonds, so the distortion and any relaxation energy include that rebonding, which may have a barrier.", "from the edges of amorphous InGa₃Zn₂O₈, eV": {"over_valence": 2.31, "under_conduction": 0.56}, "from the edges of amorphous Al₂O₃, eV": {"over_valence": 2.03, "under_conduction": 3.41}}}, {"charges": "+3/+2", "eV": {"HSE06": 0.74, "HISS": 1.2, "TASK": -0.66}, "against amorphous InGa₃Zn₂O₈": {"in the gap": ["HSE06", "HISS"], "under the valence edge": ["TASK"]}, "in_HSE06": {"both_charges_can_be_the_lowest": false, "mass_weighted_distortion_angstrom_root_u": 11.9, "note": "The two charges differ in their bonds, so the distortion and any relaxation energy include that rebonding, which may have a barrier.", "from the edges of amorphous InGa₃Zn₂O₈, eV": {"over_valence": 0.74, "under_conduction": 2.12}, "from the edges of amorphous Al₂O₃, eV": {"over_valence": 0.46, "under_conduction": 4.97}, "at the fixed atoms of charge +3": {"vertical_level_eV": 3.13, "relaxation_energy_eV": 2.39}, "eV in a cell of twice the area": 0.72}}, {"charges": "+2/+1", "eV": {"HSE06": 1.05, "HISS": 1.67, "TASK": -0.01}, "against amorphous InGa₃Zn₂O₈": {"in the gap": ["HSE06", "HISS"], "under the valence edge": ["TASK"]}, "in_HSE06": {"both_charges_can_be_the_lowest": false, "mass_weighted_distortion_angstrom_root_u": 4.7, "note": "The two charges differ in their bonds, so the distortion and any relaxation energy include that rebonding, which may have a barrier.", "from the edges of amorphous InGa₃Zn₂O₈, eV": {"over_valence": 1.05, "under_conduction": 1.81}, "from the edges of amorphous Al₂O₃, eV": {"over_valence": 0.78, "under_conduction": 4.66}, "at the fixed atoms of charge +2": {"vertical_level_eV": 3.03, "relaxation_energy_eV": 1.98}, "eV in a cell of twice the area": 1.2}}, {"charges": "+1/0", "eV": {"HSE06": 1.98, "HISS": 2.48, "TASK": 0.77, "r²SCAN": 0.94}, "against amorphous InGa₃Zn₂O₈": {"in the gap": ["HSE06", "HISS", "TASK", "r²SCAN"]}, "in_HSE06": {"both_charges_can_be_the_lowest": true, "mass_weighted_distortion_angstrom_root_u": 14.3, "note": "The two charges differ in their bonds, so the distortion and any relaxation energy include that rebonding, which may have a barrier.", "from the edges of amorphous InGa₃Zn₂O₈, eV": {"over_valence": 1.98, "under_conduction": 0.88}, "from the edges of amorphous Al₂O₃, eV": {"over_valence": 1.71, "under_conduction": 3.73}, "eV in a cell of twice the area": 1.92}}, {"charges": "0/−1", "eV": {"HSE06": 2.14, "HISS": 2.79, "TASK": 1.24, "r²SCAN": 1.33}, "against amorphous InGa₃Zn₂O₈": {"in the gap": ["HSE06", "HISS", "TASK", "r²SCAN"]}, "in_HSE06": {"both_charges_can_be_the_lowest": true, "mass_weighted_distortion_angstrom_root_u": 5.1, "note": "The two charges differ in their bonds, so the distortion and any relaxation energy include that rebonding, which may have a barrier.", "from the edges of amorphous InGa₃Zn₂O₈, eV": {"over_valence": 2.14, "under_conduction": 0.72}, "from the edges of amorphous Al₂O₃, eV": {"over_valence": 1.87, "under_conduction": 3.57}, "at the fixed atoms of charge 0": {"vertical_level_eV": 3.81, "relaxation_energy_eV": 1.67}, "at the fixed atoms of charge −1": {"vertical_level_eV": 0.21, "relaxation_energy_eV": 1.94}, "eV in a cell of twice the area": 2.12}}], "U = E(q+1) + E(q−1) − 2E(q), in eV, by q": {"+4": {"HSE06": 0.85, "HISS": 0.95, "TASK": 0.19}, "+3": {"HSE06": -1.57, "HISS": -1.72, "TASK": -1.66}, "+2": {"HSE06": 0.31, "HISS": 0.46, "TASK": 0.66}, "+1": {"HSE06": 0.93, "HISS": 0.81, "TASK": 0.78}, "0": {"HSE06": 0.16, "HISS": 0.3, "TASK": 0.47, "r²SCAN": 0.39}}, "charge_states": [{"charge": "+5", "formation_energy_eV": {"HSE06": -2.31, "HISS": -4.94}, "in_HSE06": {"net_spin_moment_mu_B": 0, "atoms": [{"atom": "N271", "bonds_angstrom": {"O229": 1.194, "O205": 1.261, "Ga25": 2.082}, "bond_angles_degrees": [116.6, 119.3, 123.8], "iao_charge": 0.39}, {"atom": "Ga25", "bonds_angstrom": {"O106": 1.814, "O225": 1.822, "O117": 1.937, "N271": 2.082, "O122": 2.167}, "iao_charge": 1.12, "iao_charge_in_the_clean_stack": 1.15}, {"atom": "O229", "bonds_angstrom": {"N271": 1.194, "Al172": 1.984}, "bond_angles_degrees": [137.2], "iao_charge": -0.2, "iao_charge_in_the_clean_stack": -0.83}, {"atom": "Zn59", "bonds_angstrom": {"O241": 1.932, "O112": 1.951, "O84": 1.997, "O90": 2.147}, "bond_angles_degrees": [78.3, 100.3, 101.1, 102.4, 117.4, 140.6], "iao_charge": 1.54, "iao_charge_in_the_clean_stack": 1.53}, {"atom": "O138", "bonds_angstrom": {"Al179": 1.813, "Ga3": 1.982, "Ga14": 2.015}, "bond_angles_degrees": [111.6, 115.4, 128.9], "iao_charge": -0.85, "iao_charge_in_the_clean_stack": -0.92}, {"atom": "O82", "bonds_angstrom": {"Al171": 1.777, "Al149": 1.785, "Al172": 1.99}, "bond_angles_degrees": [95.5, 102.5, 149.0], "iao_charge": -0.89, "iao_charge_in_the_clean_stack": -0.87}, {"atom": "Al153", "bonds_angstrom": {"O202": 1.737, "O226": 1.771, "O254": 1.781, "O240": 1.86}, "bond_angles_degrees": [85.7, 88.3, 96.6, 113.3, 137.8, 141.1], "iao_charge": 1.34, "iao_charge_in_the_clean_stack": 1.29}, {"atom": "O98", "bonds_angstrom": {"Al192": 1.799, "Al174": 1.882, "Al157": 1.891, "Al182": 2.103}, "bond_angles_degrees": [89.5, 90.9, 91.3, 99.1, 116.1, 152.3], "iao_charge": -0.88, "iao_charge_in_the_clean_stack": -0.9}], "new_bonds_angstrom": {"Ga25–N271": 2.08, "Zn47–O204": 2.22, "Zn59–O90": 2.15, "O73–Al151": 2.03, "O97–Al187": 1.92, "O98–Al182": 2.1, "O138–Al179": 1.81, "O139–Al141": 1.94, "Al150–O236": 1.87, "Al154–O199": 1.84, "Al171–O221": 2.06, "Al171–O239": 1.89, "Al190–O211": 1.93, "O205–N271": 1.26, "O229–N271": 1.19}, "broken_bonds_angstrom": {"Ga25–O229": 2.86, "Zn59–O138": 2.38, "O82–Al153": 2.91, "O98–Al154": 2.47, "O106–Al179": 3.33, "Al141–O219": 3.11, "Al145–O211": 3.15, "Al146–O213": 2.8, "Al150–O199": 4.21, "Al154–O205": 3.07, "Al156–O210": 2.64, "Al171–O229": 3.22, "Al176–O228": 3.11, "Al180–O230": 2.59, "Al184–O221": 2.85, "Al187–O249": 2.64}, "largest_move_of_a_host_atom_angstrom": {"within 5 Å": 1.78, "beyond": 1.48}, "localised_orbitals": [{"eV": 1.45, "spin": "both", "filling": 0.0, "share_on_the_near_atoms": 0.96, "largest_shares": {"N271": 0.46, "O229": 0.26, "O205": 0.16}}], "included_correction_for_periodic_images_eV": 1.91, "near_atoms_angstrom": {"O82": [1.95, 0.18, 0.96], "Al149": [2.04, 0.12, -0.82], "O205": [0.03, -1.66, 1.6], "O210": [-0.63, 0.89, 2.06], "O130": [1.21, -0.26, -2.28], "N271": [0.54, -2.43, 0.75], "Al171": [0.96, 0.14, 2.43], "O62": [-2.09, 1.73, 0.09], "Al182": [-0.88, 2.49, 1.22], "O106": [-1.63, -2.14, -1.22], "O112": [-1.58, 0.54, -2.6], "O229": [1.74, -2.46, 0.7], "Al179": [-2.72, 1.01, -1.4], "In31": [-0.49, -1.29, -2.92], "O105": [2.51, 1.69, -1.34], "O204": [3.31, -1.12, -0.64], "O117": [0.82, -2.91, -1.91], "Ga25": [-0.55, -3.49, -0.67], "Al172": [3.24, -1.29, 1.27], "O122": [-1.59, -3.69, 1.22], "Al192": [-3.57, 1.91, 1.15], "Zn59": [-1.41, 2.4, -3.16], "O84": [-1.07, 3.76, -1.74], "O98": [-2.55, 2.53, 2.49], "O254": [3.69, 2.87, 0.74], "O138": [-3.48, 2.54, -2.01], "O90": [0.48, 2.32, -4.18], "Al153": [4.5, 1.48, 1.51], "O240": [4.8, -0.34, 1.26], "Ga14": [-2.75, 4.16, -1.05], "O225": [0.16, -5.14, -0.43], "O226": [-5.17, 1.8, 0.39], "O202": [4.25, 1.4, 3.23], "Al174": [-2.2, 2.82, 4.32], "Al157": [-2.77, 4.39, 2.2], "O241": [-1.74, 3.53, -4.69], "Ga3": [-5.22, 2.32, -2.93]}}, "higher_forms_without_the_electronic_search": {"HSE06": [{"eV_higher": 0.12, "net_spin_moment_mu_B": 0, "new_bonds_angstrom": {"Ga14–O115": 2.0, "Ga25–O70": 1.93, "Ga25–O264": 2.1, "Ga29–O261": 2.18, "In36–O64": 2.37, "Zn47–O204": 2.2, "O73–Al151": 2.07, "O97–Al187": 1.98, "O105–Al153": 1.86, "O122–N271": 1.32, "O138–Al179": 1.74, "O139–Al141": 2.06, "Al150–O236": 1.87, "Al157–O230": 2.04, "Al168–O250": 2.2, "Al178–O199": 1.94, "O229–N271": 1.18}, "broken_bonds_angstrom": {"Ga14–O138": 3.46, "In21–O261": 2.58, "Ga25–O122": 3.2, "Ga25–O229": 3.21, "In31–O70": 3.3, "In36–O70": 3.72, "In40–O105": 3.61, "Zn47–O226": 2.48, "O82–Al153": 3.45, "O106–Al179": 3.01, "Al141–O219": 2.69, "Al146–O213": 3.08, "Al150–O199": 3.18, "Al156–O210": 2.61, "Al171–O229": 2.81, "Al172–O229": 2.85, "Al176–O228": 2.9, "Al180–O230": 2.85, "Al184–O221": 2.39, "Al187–O249": 2.39}}]}}, {"charge": "+4", "formation_energy_eV": {"HSE06": -0.86, "HISS": -2.97}, "in_HSE06": {"net_spin_moment_mu_B": 1, "atoms": [{"atom": "N271", "bonds_angstrom": {"O229": 1.291, "O122": 1.385, "Ga25": 2.277}, "bond_angles_degrees": [110.5, 115.2, 132.3], "iao_charge": 0.15}, {"atom": "Ga14", "bonds_angstrom": {"O264": 1.833, "O84": 1.848, "O260": 1.887, "O115": 1.985}, "bond_angles_degrees": [86.1, 100.8, 102.3, 116.0, 116.7, 123.3], "iao_charge": 1.16, "iao_charge_in_the_clean_stack": 1.12}, {"atom": "O138", "bonds_angstrom": {"Al179": 1.748, "Ga3": 1.84, "Zn59": 1.95}, "bond_angles_degrees": [87.3, 121.9, 130.6], "iao_charge": -0.98, "iao_charge_in_the_clean_stack": -0.92}, {"atom": "In21", "bonds_angstrom": {"O265": 2.053, "O203": 2.061, "O72": 2.069, "O110": 2.072}, "bond_angles_degrees": [87.5, 97.3, 98.3, 106.5, 123.8, 146.8], "iao_charge": 1.31, "iao_charge_in_the_clean_stack": 1.27}, {"atom": "O261", "bonds_angstrom": {"Ga39": 1.886, "Ga29": 2.15, "In36": 2.161}, "bond_angles_degrees": [84.5, 110.5, 136.4], "iao_charge": -0.79, "iao_charge_in_the_clean_stack": -0.82}, {"atom": "Ga25", "bonds_angstrom": {"O106": 1.899, "O117": 1.967, "O225": 1.986, "O70": 2.006, "O264": 2.057, "N271": 2.277}, "iao_charge": 1.08, "iao_charge_in_the_clean_stack": 1.15}, {"atom": "O122", "bonds_angstrom": {"N271": 1.385, "Al183": 1.866, "Al178": 1.873}, "bond_angles_degrees": [92.2, 115.1, 120.8], "iao_charge": -0.51, "iao_charge_in_the_clean_stack": -0.87}, {"atom": "O229", "bonds_angstrom": {"N271": 1.291, "Al171": 1.948}, "bond_angles_degrees": [126.0], "iao_charge": -0.43, "iao_charge_in_the_clean_stack": -0.83}], "new_bonds_angstrom": {"Ga14–O115": 1.98, "Ga25–O70": 2.01, "Ga25–O264": 2.06, "Ga25–N271": 2.28, "Ga29–O261": 2.15, "In36–O64": 2.36, "O73–Al151": 2.13, "O97–Al187": 2.0, "O98–Al182": 2.14, "O105–Al153": 1.88, "O122–N271": 1.38, "O138–Al179": 1.75, "O139–Al141": 2.1, "Al150–O236": 1.88, "Al157–O230": 2.07, "Al168–O250": 2.19, "Al178–O199": 1.96, "O229–N271": 1.29}, "broken_bonds_angstrom": {"Ga14–O138": 3.5, "In21–O261": 2.67, "Ga25–O122": 3.13, "Ga25–O229": 3.29, "In31–O70": 3.23, "In36–O70": 3.74, "In40–O105": 3.41, "Zn47–O226": 2.4, "O82–Al153": 3.11, "O106–Al179": 2.97, "Al141–O219": 2.62, "Al146–O213": 3.04, "Al150–O199": 2.98, "Al156–O210": 2.58, "Al172–O229": 2.76, "Al176–O228": 2.82, "Al180–O230": 2.81, "Al187–O249": 2.33}, "largest_move_of_a_host_atom_angstrom": {"within 5 Å": 1.61, "beyond": 1.6}, "hirshfeld_spins": {"N271": 0.58, "O229": 0.2, "O122": 0.12}, "hyperfine_couplings_MHz": [{"atom": "N271", "isotope": "N-14", "isotropic": 46.4, "principal_values": [4.9, 6.5, 127.8]}, {"atom": "O229", "isotope": "O-17", "isotropic": -25.5, "principal_values": [-96.0, 8.1, 11.3]}, {"atom": "O122", "isotope": "O-17", "isotropic": -20.2, "principal_values": [-61.5, -0.4, 1.4]}, {"atom": "Al171", "isotope": "Al-27", "isotropic": 34.9, "principal_values": [31.1, 31.3, 42.5]}], "localised_orbitals": [{"eV": 0.26, "spin": "up", "filling": 1.0, "share_on_the_near_atoms": 0.95, "largest_shares": {"N271": 0.45, "O229": 0.25, "O122": 0.15}}, {"eV": 3.93, "spin": "down", "filling": 0.0, "share_on_the_near_atoms": 0.8, "largest_shares": {"N271": 0.44, "O229": 0.14, "O122": 0.1}}], "included_correction_for_periodic_images_eV": 1.18, "near_atoms_angstrom": {"O82": [1.71, -0.12, 1.11], "Al171": [0.22, -0.46, 1.98], "Al149": [2.03, 0.17, -0.6], "O210": [-0.5, 1.19, 1.97], "O130": [1.18, 0.44, -2.05], "O229": [0.61, -2.27, 1.38], "O62": [-2.17, 1.72, 0.0], "O106": [-1.7, -1.83, -1.35], "In31": [-0.41, -0.83, -2.73], "O205": [-1.49, -1.02, 2.28], "Al182": [-0.89, 2.61, 1.03], "N271": [-0.22, -3.09, 0.84], "O112": [-1.65, 0.79, -2.71], "O117": [0.74, -2.49, -2.01], "Al179": [-2.86, 0.9, -1.47], "O204": [3.12, -1.2, -0.62], "O105": [3.04, 1.52, -0.28], "Ga25": [-0.8, -3.5, -1.32], "O122": [-1.12, -3.55, 1.79], "Al183": [-1.35, -2.45, 3.27], "O84": [-1.35, 4.0, -1.74], "Zn59": [-2.13, 2.75, -3.07], "O115": [-1.28, 4.48, 1.21], "Al178": [-2.96, -3.58, 1.44], "O138": [-3.77, 2.22, -2.17], "O264": [-2.42, -4.29, -0.33], "O225": [0.24, -5.1, -0.75], "O70": [-1.36, -3.88, -3.21], "Ga14": [-2.32, 4.89, -0.43], "O260": [-3.73, 3.93, 0.37], "Ga39": [-0.14, -4.17, -4.6], "Ga3": [-5.4, 2.23, -3.02], "In36": [-1.69, -1.73, -6.26], "O261": [-1.13, -3.82, -6.17], "O72": [0.5, 4.86, -6.41], "Ga29": [-3.14, -4.18, -6.85], "O110": [-2.63, 5.13, -7.5], "In21": [-0.64, 5.36, -8.06], "O265": [0.41, 3.94, -9.11], "O203": [-0.96, -4.31, -9.6]}}}, {"charge": "+3", "formation_energy_eV": {"HSE06": 1.45, "HISS": -0.05}, "in_HSE06": {"net_spin_moment_mu_B": 0, "atoms": [{"atom": "N271", "bonds_angstrom": {"O229": 1.219, "Al171": 1.978, "Ga25": 2.003}, "bond_angles_degrees": [104.7, 115.3, 138.9], "iao_charge": -0.1}, {"atom": "Ga25", "bonds_angstrom": {"O106": 1.85, "O225": 1.866, "O117": 1.947, "N271": 2.003, "O122": 2.098}, "iao_charge": 1.11, "iao_charge_in_the_clean_stack": 1.15}, {"atom": "O229", "bonds_angstrom": {"N271": 1.219}, "iao_charge": -0.17, "iao_charge_in_the_clean_stack": -0.83}, {"atom": "O82", "bonds_angstrom": {"Al149": 1.798, "Al171": 1.845, "Al172": 1.934}, "bond_angles_degrees": [95.9, 116.6, 131.4], "iao_charge": -0.86, "iao_charge_in_the_clean_stack": -0.87}, {"atom": "Al153", "bonds_angstrom": {"O202": 1.717, "O226": 1.777, "O254": 1.781, "O240": 1.875}, "bond_angles_degrees": [85.5, 86.6, 97.1, 114.0, 132.9, 146.9], "iao_charge": 1.34, "iao_charge_in_the_clean_stack": 1.29}, {"atom": "O106", "bonds_angstrom": {"Ga11": 1.82, "Ga25": 1.85, "In31": 2.175}, "bond_angles_degrees": [104.0, 118.8, 132.0], "iao_charge": -0.79, "iao_charge_in_the_clean_stack": -0.79}, {"atom": "Al179", "bonds_angstrom": {"O112": 1.715, "O216": 1.754, "O62": 1.785, "O138": 1.819}, "bond_angles_degrees": [95.4, 103.4, 111.3, 113.3, 114.5, 117.5], "iao_charge": 1.25, "iao_charge_in_the_clean_stack": 1.27}, {"atom": "Al146", "bonds_angstrom": {"O225": 1.796, "O133": 1.798, "O115": 1.814, "O113": 1.855}, "bond_angles_degrees": [81.2, 98.9, 101.0, 103.2, 108.7, 156.9], "iao_charge": 1.39, "iao_charge_in_the_clean_stack": 1.35}], "new_bonds_angstrom": {"Ga25–N271": 2.0, "Zn59–O90": 2.15, "O138–Al179": 1.82, "O139–Al141": 2.08, "Al150–O236": 2.09, "Al168–O250": 2.19, "Al171–N271": 1.98, "O229–N271": 1.22}, "broken_bonds_angstrom": {"Ga25–O229": 2.75, "O82–Al153": 3.4, "O106–Al179": 3.3, "Al146–O213": 2.67, "Al156–O210": 2.48, "Al171–O229": 2.57, "Al172–O229": 2.59, "Al176–O228": 2.53, "Al180–O230": 2.55}, "largest_move_of_a_host_atom_angstrom": {"within 5 Å": 0.97, "beyond": 1.45}, "localised_orbitals": [{"eV": -0.41, "spin": "up", "filling": 1.0, "share_on_the_near_atoms": 0.57, "largest_shares": {"N271": 0.2, "O229": 0.18, "O199": 0.09, "O219": 0.08}}, {"eV": 2.52, "spin": "down", "filling": 0.0, "share_on_the_near_atoms": 0.95, "largest_shares": {"N271": 0.49, "O229": 0.31}}, {"eV": 2.55, "spin": "up", "filling": 0.0, "share_on_the_near_atoms": 0.95, "largest_shares": {"N271": 0.48, "O229": 0.33}}], "included_correction_for_periodic_images_eV": 0.69, "near_atoms_angstrom": {"O82": [1.7, -0.1, 0.99], "Al171": [0.2, -0.48, 1.99], "Al149": [1.94, 0.06, -0.78], "O210": [-0.56, 1.1, 2.1], "N271": [0.46, -2.21, 1.06], "O130": [1.17, -0.2, -2.3], "O62": [-2.02, 1.7, 0.09], "Al182": [-0.75, 2.54, 1.11], "O106": [-1.57, -2.11, -1.19], "O205": [-1.51, -1.2, 2.42], "O112": [-1.57, 0.55, -2.64], "Al179": [-2.68, 0.99, -1.41], "In31": [-0.48, -1.3, -2.89], "O105": [2.48, 1.63, -1.26], "Ga25": [-0.38, -3.28, -0.41], "O113": [0.86, 3.23, 0.61], "O204": [3.23, -1.15, -0.61], "O117": [0.88, -2.84, -1.83], "O229": [1.26, -2.82, 1.76], "Al172": [3.25, -1.22, 1.3], "O216": [-3.85, -0.27, -1.05], "Ga11": [-3.39, -2.04, -1.21], "O122": [-1.53, -3.69, 1.3], "O115": [-1.1, 4.29, 1.46], "O138": [-3.41, 2.54, -2.03], "O254": [3.75, 2.89, 0.68], "O240": [4.8, -0.26, 1.14], "O225": [0.2, -5.05, -0.37], "Al153": [4.61, 1.57, 1.51], "Al146": [0.54, 4.99, 1.11], "O226": [-5.11, 1.84, 0.3], "O202": [4.22, 1.42, 3.17], "O133": [2.19, -5.38, 1.47]}}, "change of HSE06's formation energy in a cell of twice the area, eV": -0.06, "higher_forms_without_the_electronic_search": {"HSE06": [{"eV_higher": 0.02, "net_spin_moment_mu_B": 2, "new_bonds_angstrom": {"Ga25–N271": 2.06, "Zn59–O90": 2.14, "O138–Al179": 1.82, "O139–Al141": 2.23, "Al150–O236": 2.13, "Al168–O250": 2.24, "Al171–N271": 2.13, "O229–N271": 1.23}, "broken_bonds_angstrom": {"Ga25–O229": 2.87, "Zn59–O138": 2.32, "O82–Al153": 3.16, "O106–Al179": 3.3, "Al146–O213": 2.63, "Al156–O210": 2.48, "Al171–O229": 2.62}}]}}, {"charge": "+2", "formation_energy_eV": {"HSE06": 2.18, "HISS": 1.15}, "in_HSE06": {"net_spin_moment_mu_B": 1, "atoms": [{"atom": "N271", "bonds_angstrom": {"O229": 1.374, "Ga25": 2.005, "Al149": 2.144}, "bond_angles_degrees": [107.6, 108.2, 131.4], "iao_charge": -0.28}, {"atom": "Ga25", "bonds_angstrom": {"O106": 1.852, "O225": 1.887, "O117": 1.978, "N271": 2.005, "O122": 2.035}, "iao_charge": 1.12, "iao_charge_in_the_clean_stack": 1.15}, {"atom": "O229", "bonds_angstrom": {"N271": 1.374, "Al171": 1.914, "Al172": 2.016}, "bond_angles_degrees": [80.0, 98.7, 110.1], "iao_charge": -0.44, "iao_charge_in_the_clean_stack": -0.83}, {"atom": "Zn59", "bonds_angstrom": {"O241": 1.947, "O112": 1.953, "O84": 1.984, "O90": 2.131}, "bond_angles_degrees": [78.1, 96.4, 102.2, 107.1, 120.3, 136.6], "iao_charge": 1.54, "iao_charge_in_the_clean_stack": 1.53}, {"atom": "O138", "bonds_angstrom": {"Al179": 1.819, "Ga3": 1.95, "Ga14": 2.065}, "bond_angles_degrees": [112.0, 115.8, 126.4], "iao_charge": -0.86, "iao_charge_in_the_clean_stack": -0.92}, {"atom": "O106", "bonds_angstrom": {"Ga11": 1.802, "Ga25": 1.852, "In31": 2.145}, "bond_angles_degrees": [101.4, 122.7, 134.1], "iao_charge": -0.8, "iao_charge_in_the_clean_stack": -0.79}, {"atom": "Al179", "bonds_angstrom": {"O112": 1.72, "O216": 1.749, "O62": 1.773, "O138": 1.819}, "bond_angles_degrees": [95.4, 105.8, 111.4, 111.6, 113.9, 116.9], "iao_charge": 1.25, "iao_charge_in_the_clean_stack": 1.27}, {"atom": "Al146", "bonds_angstrom": {"O225": 1.79, "O113": 1.825, "O133": 1.828, "O115": 1.836}, "bond_angles_degrees": [80.6, 95.8, 102.1, 103.7, 107.9, 159.2], "iao_charge": 1.39, "iao_charge_in_the_clean_stack": 1.35}], "new_bonds_angstrom": {"Ga25–N271": 2.01, "Zn59–O90": 2.13, "O138–Al179": 1.82, "Al149–N271": 2.14, "O229–N271": 1.37}, "broken_bonds_angstrom": {"Ga25–O229": 2.76, "Zn59–O138": 2.36, "O106–Al179": 3.3, "Al146–O213": 2.67, "Al156–O210": 2.58}, "largest_move_of_a_host_atom_angstrom": {"within 5 Å": 1.49, "beyond": 0.47}, "hirshfeld_spins": {"N271": 0.62, "O229": 0.2}, "hyperfine_couplings_MHz": [{"atom": "N271", "isotope": "N-14", "isotropic": 32.0, "principal_values": [-7.0, -4.7, 107.7]}, {"atom": "O229", "isotope": "O-17", "isotropic": -17.8, "principal_values": [-89.2, 16.3, 19.5]}, {"atom": "Al171", "isotope": "Al-27", "isotropic": -23.5, "principal_values": [-25.8, -24.5, -20.1]}, {"atom": "O117", "isotope": "O-17", "isotropic": -1.6, "principal_values": [-11.7, 3.4, 3.6]}], "localised_orbitals": [{"eV": 2.44, "spin": "down", "filling": 0.0, "share_on_the_near_atoms": 0.96, "largest_shares": {"N271": 0.58, "O229": 0.18}}], "included_correction_for_periodic_images_eV": 0.37, "near_atoms_angstrom": {"N271": [0.59, -1.55, 0.28], "Al149": [1.76, -0.03, -0.69], "Al171": [0.52, -0.3, 2.03], "O210": [-0.42, 1.19, 2.03], "O82": [2.26, 0.35, 1.19], "O229": [1.27, -1.95, 1.41], "O62": [-2.12, 1.73, 0.12], "O130": [1.31, -0.43, -2.38], "O105": [2.01, 1.62, -1.22], "O205": [-1.18, -1.11, 2.36], "Al182": [-0.87, 2.64, 1.12], "O106": [-1.65, -2.12, -1.33], "O112": [-1.49, 0.6, -2.56], "Al179": [-2.69, 1.01, -1.41], "Ga25": [-0.38, -3.14, -0.45], "In31": [-0.5, -1.31, -2.95], "O204": [3.07, -1.22, -0.58], "O113": [0.73, 3.37, 0.65], "Al172": [3.2, -1.38, 1.29], "O117": [0.75, -3.01, -2.07], "O216": [-3.87, -0.24, -1.13], "O122": [-1.44, -3.59, 1.22], "Zn59": [-1.37, 2.47, -3.09], "Ga11": [-3.45, -2.04, -1.27], "O84": [-1.09, 3.88, -1.72], "O138": [-3.47, 2.53, -2.03], "O115": [-1.27, 4.4, 1.42], "O90": [0.45, 2.3, -4.18], "O225": [0.15, -4.95, -0.38], "Ga14": [-2.8, 4.21, -1.03], "Al146": [0.4, 5.11, 1.12], "O133": [2.06, -5.22, 1.48], "O241": [-1.75, 3.52, -4.68], "Ga3": [-5.21, 2.31, -2.87]}}, "change of HSE06's formation energy in a cell of twice the area, eV": -0.08}, {"charge": "+1", "formation_energy_eV": {"HSE06": 3.23, "HISS": 2.82, "r²SCAN": 4.24}, "in_HSE06": {"net_spin_moment_mu_B": 0, "atoms": [{"atom": "N271", "bonds_angstrom": {"O229": 1.534, "Al171": 1.887, "Al149": 1.984, "Ga25": 1.987}, "bond_angles_degrees": [65.9, 98.7, 103.8, 104.1, 125.6, 130.2], "iao_charge": -0.61}, {"atom": "Ga25", "bonds_angstrom": {"O106": 1.873, "O225": 1.945, "N271": 1.987, "O117": 1.999, "O122": 2.064}, "iao_charge": 1.12, "iao_charge_in_the_clean_stack": 1.15}, {"atom": "O229", "bonds_angstrom": {"N271": 1.534, "Al171": 1.883, "Al172": 1.896}, "bond_angles_degrees": [66.1, 111.3, 113.2], "iao_charge": -0.57, "iao_charge_in_the_clean_stack": -0.83}, {"atom": "Zn59", "bonds_angstrom": {"O112": 1.966, "O241": 1.967, "O84": 1.982, "O90": 2.128}, "bond_angles_degrees": [77.6, 95.0, 101.4, 107.4, 122.3, 135.6], "iao_charge": 1.54, "iao_charge_in_the_clean_stack": 1.53}, {"atom": "O138", "bonds_angstrom": {"Al179": 1.822, "Ga3": 1.923, "Ga14": 2.111}, "bond_angles_degrees": [112.1, 114.7, 126.2], "iao_charge": -0.87, "iao_charge_in_the_clean_stack": -0.92}, {"atom": "O82", "bonds_angstrom": {"Al153": 1.835, "Al172": 1.919, "Al149": 1.939}, "bond_angles_degrees": [89.4, 95.6, 120.2], "iao_charge": -0.88, "iao_charge_in_the_clean_stack": -0.87}, {"atom": "Al171", "bonds_angstrom": {"O210": 1.799, "O228": 1.808, "O205": 1.839, "O229": 1.883, "N271": 1.887}, "iao_charge": 1.3, "iao_charge_in_the_clean_stack": 1.26}, {"atom": "O106", "bonds_angstrom": {"Ga11": 1.799, "Ga25": 1.873, "In31": 2.135}, "bond_angles_degrees": [99.2, 123.5, 136.8], "iao_charge": -0.8, "iao_charge_in_the_clean_stack": -0.79}], "new_bonds_angstrom": {"Ga25–N271": 1.99, "Zn47–O204": 2.27, "Zn59–O90": 2.13, "O98–Al182": 2.2, "O138–Al179": 1.82, "Al149–N271": 1.98, "Al171–N271": 1.89, "O229–N271": 1.53}, "broken_bonds_angstrom": {"Ga25–O229": 2.69, "Zn59–O138": 2.3, "O82–Al171": 2.55, "O106–Al179": 3.28, "Al146–O213": 2.6, "Al156–O210": 2.44}, "largest_move_of_a_host_atom_angstrom": {"within 5 Å": 1.45, "beyond": 0.49}, "localised_orbitals": [{"eV": -0.21, "spin": "both", "filling": 1.0, "share_on_the_near_atoms": 0.65, "largest_shares": {"N271": 0.23, "O229": 0.15, "O74": 0.06, "O117": 0.06}}, {"eV": 0.02, "spin": "both", "filling": 1.0, "share_on_the_near_atoms": 0.64, "largest_shares": {"N271": 0.3, "O229": 0.14, "O207": 0.1, "O117": 0.06}}], "included_correction_for_periodic_images_eV": 0.08, "near_atoms_angstrom": {"N271": [0.55, -1.31, 0.29], "Al149": [1.78, -0.05, -0.62], "Al171": [0.26, -0.52, 1.98], "O210": [-0.49, 1.12, 2.1], "O62": [-2.11, 1.72, 0.13], "O82": [2.47, 0.41, 1.13], "O229": [1.41, -1.9, 1.42], "O105": [1.88, 1.62, -1.22], "O130": [1.41, -0.48, -2.4], "O112": [-1.44, 0.59, -2.54], "O106": [-1.64, -2.12, -1.32], "Al182": [-0.87, 2.6, 1.19], "Ga25": [-0.28, -2.99, -0.36], "O205": [-1.39, -1.17, 2.49], "Al179": [-2.66, 0.99, -1.39], "In31": [-0.46, -1.31, -2.9], "O204": [3.19, -1.17, -0.63], "Al172": [3.22, -1.35, 1.27], "O117": [0.77, -3.01, -2.05], "O228": [0.85, -0.49, 3.69], "O122": [-1.42, -3.59, 1.26], "Zn59": [-1.35, 2.49, -3.04], "Ga11": [-3.43, -2.04, -1.27], "O84": [-1.05, 3.93, -1.71], "Al153": [4.07, 1.3, 1.29], "O138": [-3.41, 2.52, -2.03], "O90": [0.44, 2.29, -4.18], "O225": [0.16, -4.89, -0.32], "Ga14": [-2.74, 4.23, -0.99], "O241": [-1.76, 3.54, -4.66], "Ga3": [-5.14, 2.29, -2.84]}}, "change of HSE06's formation energy in a cell of twice the area, eV": 0.07, "higher_forms_without_the_electronic_search": {"r²SCAN": [{"eV_higher": 0.34, "net_spin_moment_mu_B": 0, "new_bonds_angstrom": {"Al149–N271": 1.89, "Al171–N271": 1.86, "Al179–N271": 2.0, "O229–N271": 1.61}, "broken_bonds_angstrom": {"O82–Al171": 2.64, "Al172–O229": 2.88}}, {"eV_higher": 0.65, "net_spin_moment_mu_B": 0, "new_bonds_angstrom": {"Ga25–N271": 1.96, "O98–Al182": 2.22, "Al149–N271": 1.98, "Al171–N271": 1.89, "O229–N271": 1.57}, "broken_bonds_angstrom": {"Ga25–O229": 2.63, "Al146–O213": 2.54, "Al156–O210": 2.42}}, {"eV_higher": 0.71, "net_spin_moment_mu_B": 0, "new_bonds_angstrom": {"Ga3–O103": 2.18, "O84–Al182": 1.96, "Al149–N271": 1.98, "Al171–N271": 1.94, "Al179–N271": 1.98, "O210–N271": 1.62}, "broken_bonds_angstrom": {"O79–Al161": 2.58, "Al156–O210": 3.09}}, {"eV_higher": 0.84, "net_spin_moment_mu_B": 0, "new_bonds_angstrom": {"O62–N271": 1.61, "O97–Al187": 2.04, "Al149–N271": 1.95, "Al150–O236": 2.25, "Al171–N271": 1.93, "Al179–N271": 1.88, "Al192–O230": 1.94}, "broken_bonds_angstrom": {"O62–Al192": 3.57, "Al180–O230": 2.72, "Al180–O260": 2.78, "Al187–O249": 2.32}}, {"eV_higher": 1.08, "net_spin_moment_mu_B": 0, "new_bonds_angstrom": {"O82–N271": 1.64, "Al149–N271": 1.84, "Al171–N271": 1.91, "Al182–N271": 2.12}}]}}, {"charge": "0", "formation_energy_eV": {"HSE06": 5.22, "HISS": 5.3, "r²SCAN": 5.19}, "in_HSE06": {"net_spin_moment_mu_B": 1, "atoms": [{"atom": "N271", "bonds_angstrom": {"Al149": 1.848, "Al171": 1.916, "Al179": 1.918}, "bond_angles_degrees": [110.2, 124.0, 125.7], "iao_charge": -0.77}, {"atom": "O82", "bonds_angstrom": {"Al172": 1.863, "Al153": 1.884, "Al176": 2.089, "Al171": 2.242}, "bond_angles_degrees": [88.5, 89.0, 92.0, 98.0, 98.2, 172.9], "iao_charge": -0.88, "iao_charge_in_the_clean_stack": -0.87}, {"atom": "Al149", "bonds_angstrom": {"O105": 1.734, "O204": 1.755, "O130": 1.785, "N271": 1.848}, "bond_angles_degrees": [93.5, 94.8, 114.8, 114.8, 117.1, 117.3], "iao_charge": 1.25, "iao_charge_in_the_clean_stack": 1.29}], "new_bonds_angstrom": {"O82–Al176": 2.09, "Al149–N271": 1.85, "Al171–N271": 1.92, "Al179–N271": 1.92}, "broken_bonds_angstrom": {"O82–Al149": 2.64}, "largest_move_of_a_host_atom_angstrom": {"within 5 Å": 0.28, "beyond": 0.09}, "hirshfeld_spins": {"N271": 0.72}, "hyperfine_couplings_MHz": [{"atom": "N271", "isotope": "N-14", "isotropic": 21.3, "principal_values": [-17.1, -17.0, 98.1]}, {"atom": "Al149", "isotope": "Al-27", "isotropic": -34.7, "principal_values": [-36.8, -35.1, -32.2]}, {"atom": "Al179", "isotope": "Al-27", "isotropic": -31.0, "principal_values": [-32.1, -31.6, -29.3]}, {"atom": "O229", "isotope": "O-17", "isotropic": -9.4, "principal_values": [-29.0, 0.2, 0.5]}], "localised_orbitals": [{"eV": 3.37, "spin": "down", "filling": 0.0, "share_on_the_near_atoms": 0.92, "largest_shares": {"N271": 0.65}}], "included_correction_for_periodic_images_eV": 0.0, "near_atoms_angstrom": {"N271": [0.0, 0.0, 0.0], "Al149": [1.59, 0.1, -0.94], "Al171": [0.34, -0.41, 1.84], "Al179": [-1.73, 0.16, -0.81], "O106": [-1.48, -1.88, -1.03], "O62": [-1.98, 1.7, 0.17], "O229": [1.06, -2.04, 1.27], "O210": [-0.47, 1.23, 2.34], "O112": [-1.36, 0.5, -2.51], "O82": [2.43, 0.34, 1.56], "Al182": [-0.76, 2.58, 1.2], "O205": [-1.36, -1.1, 2.43], "Ga25": [-0.06, -3.0, -0.03], "O105": [2.11, 1.71, -1.32], "O130": [1.48, -0.39, -2.65], "O204": [2.83, -1.07, -0.53], "In31": [-0.37, -1.35, -2.94], "Al172": [2.99, -1.41, 1.26], "Al153": [4.1, 1.19, 1.31], "Al176": [2.76, 0.41, 3.62]}}, "change of HSE06's formation energy in a cell of twice the area, eV": 0.0, "higher_forms_without_the_electronic_search": {"r²SCAN": [{"eV_higher": 0.64, "net_spin_moment_mu_B": 1, "new_bonds_angstrom": {"O82–Al176": 2.13, "Al149–N271": 1.83, "Al171–N271": 1.95, "Al182–N271": 2.01}, "broken_bonds_angstrom": {"O82–Al149": 2.62}}]}}, {"charge": "−1", "formation_energy_eV": {"HSE06": 7.36, "HISS": 8.08, "r²SCAN": 6.52}, "in_HSE06": {"net_spin_moment_mu_B": 0, "atoms": [{"atom": "N271", "bonds_angstrom": {"Al149": 1.81, "Al179": 1.926, "Al171": 1.927, "Al182": 1.982}, "bond_angles_degrees": [91.9, 92.0, 108.4, 117.7, 120.4, 122.8], "iao_charge": -1.13}, {"atom": "O82", "bonds_angstrom": {"Al172": 1.855, "Al153": 1.866, "Al176": 2.013}, "bond_angles_degrees": [90.8, 99.3, 99.8], "iao_charge": -0.88, "iao_charge_in_the_clean_stack": -0.87}, {"atom": "Al149", "bonds_angstrom": {"O105": 1.758, "O204": 1.777, "O130": 1.805, "N271": 1.81}, "bond_angles_degrees": [91.3, 93.1, 110.2, 113.6, 120.1, 122.9], "iao_charge": 1.23, "iao_charge_in_the_clean_stack": 1.29}, {"atom": "Al146", "bonds_angstrom": {"O115": 1.789, "O225": 1.823, "O113": 1.823, "O133": 1.87}, "bond_angles_degrees": [83.3, 89.1, 100.1, 104.5, 109.7, 164.1], "iao_charge": 1.36, "iao_charge_in_the_clean_stack": 1.35}, {"atom": "O213", "bonds_angstrom": {"Al167": 1.785, "Al189": 1.889, "Al186": 1.951}, "bond_angles_degrees": [93.5, 112.6, 115.7], "iao_charge": -0.87, "iao_charge_in_the_clean_stack": -0.85}], "new_bonds_angstrom": {"O82–Al176": 2.01, "Al149–N271": 1.81, "Al171–N271": 1.93, "Al179–N271": 1.93, "Al182–N271": 1.98}, "broken_bonds_angstrom": {"O82–Al149": 2.69, "Al146–O213": 2.52}, "largest_move_of_a_host_atom_angstrom": {"within 5 Å": 0.55, "beyond": 0.14}, "localised_orbitals": [{"eV": 0.49, "spin": "both", "filling": 1.0, "share_on_the_near_atoms": 0.58, "largest_shares": {"N271": 0.33, "O236": 0.16, "O229": 0.06}}, {"eV": 0.56, "spin": "both", "filling": 1.0, "share_on_the_near_atoms": 0.57, "largest_shares": {"N271": 0.24, "O207": 0.14, "O112": 0.12, "O239": 0.07}}], "included_correction_for_periodic_images_eV": 0.09, "near_atoms_angstrom": {"N271": [0.02, 0.41, 0.05], "Al149": [1.54, 0.19, -0.92], "Al171": [0.29, -0.37, 1.79], "Al179": [-1.7, 0.19, -0.78], "Al182": [-0.5, 2.15, 0.83], "O106": [-1.44, -1.84, -0.99], "O229": [1.02, -2.0, 1.26], "O62": [-2.13, 1.7, 0.16], "O210": [-0.52, 1.26, 2.42], "O112": [-1.4, 0.49, -2.52], "O82": [2.46, 0.37, 1.6], "O205": [-1.39, -1.07, 2.39], "Ga25": [-0.05, -2.99, -0.04], "O204": [2.77, -1.03, -0.51], "O130": [1.44, -0.34, -2.64], "O105": [2.31, 1.7, -1.38], "In31": [-0.37, -1.33, -2.92], "O113": [0.88, 3.3, 0.58], "Al172": [2.95, -1.39, 1.26], "Al153": [4.11, 1.2, 1.31], "Al176": [2.74, 0.42, 3.59], "O115": [-1.18, 4.23, 1.39], "O225": [0.22, -4.91, -0.26], "Al146": [0.43, 4.97, 1.17], "Al189": [1.32, 3.5, 4.39], "O133": [2.13, -5.31, 1.44], "O213": [0.8, 5.16, 3.65], "Al167": [0.04, -4.69, 4.79], "Al186": [2.63, -5.34, 3.19]}}, "change of HSE06's formation energy in a cell of twice the area, eV": -0.02, "higher_forms_without_the_electronic_search": {"r²SCAN": [{"eV_higher": 0.24, "net_spin_moment_mu_B": 0, "new_bonds_angstrom": {"Ga25–N271": 2.1, "O82–Al176": 2.13, "Al149–N271": 1.85, "Al171–N271": 1.91, "Al179–N271": 1.92, "Al188–O229": 1.97}, "broken_bonds_angstrom": {"Ga25–O229": 2.54, "O82–Al149": 2.61}}]}}], "to_add_to_HSE06's_formation_energies_eV": {"with O from amorphous Al₂O₃ that is in equilibrium with the element Al": -5.0}, "charges_tried_and_not_held": {"r²SCAN": {"+2": "a hole lay in the stack's own filled states, wholly or in part"}}, "agreement_of_the_functionals": {"formation_energies_of_one_sign": "6 of 7"}, "run_times": ["r²SCAN relaxation in our DFT code, 27 runs (270 atoms): 85 to 635 s each on 16 vCPUs (AMD EPYC, Intel Xeon).", "search of the defect's forms with the learned potential PET-MAD, 2 runs (270 atoms): 212 to 307 s each on 16 vCPUs (AMD EPYC).", "r²SCAN single point with a search for lower states in our DFT code, 5 runs (270 atoms): 137 to 271 s each on 16 vCPUs (AMD EPYC, Intel Xeon).", "r²SCAN rough single points on the proposed forms in our DFT code, 4 runs (270 atoms): 49 to 212 s each on 16 vCPUs (AMD EPYC, Intel Xeon).", "relaxations with a learned potential, and not DFT, 6 runs (270 atoms): 9 to 18 s each on one shared H100.", "HSE06 relaxation in our DFT code, 8 runs (270 to 540 atoms): 17 to 98 s each on one H200.", "HSE06 single point with a search for lower states in our DFT code (270 atoms): 588 s on 32 vCPUs (AMD EPYC).", "HSE06 relaxation in our DFT code, 11 runs (270 to 540 atoms): 13 to 134 s each on one H100.", "HSE06 single point with a search for lower states in our DFT code, 3 runs (270 atoms): 36 to 76 s each on one H200.", "HSE06 single point with a search for lower states in our DFT code, 11 runs (270 atoms): 37 to 197 s each on one H100.", "HSE06 relaxation in our DFT code, 2 runs (270 atoms): 4,493 to 4,826 s each on 16 vCPUs (Intel Xeon).", "HISS single point with a search for lower states in our DFT code, 3 runs (270 atoms): 52 to 55 s each on one H100.", "HISS single point with a search for lower states in our DFT code (270 atoms): 559 s on 32 vCPUs (AMD EPYC).", "HISS single point with a search for lower states in our DFT code, 4 runs (270 atoms): 52 to 115 s each on one H200.", "TASK single point with a search for lower states in our DFT code, 2 runs (270 atoms): 13 to 16 s each on one H100.", "TASK single point with a search for lower states in our DFT code, 6 runs (270 atoms): 145 to 822 s each on 16 vCPUs (AMD EPYC)."]}